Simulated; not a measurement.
{"formula": "MnSiB", "space_group": "P2_1/m", "property": "optical response and colour of a metal", "method": {"name": "r²SCAN", "program": "dft", "known_error": "In our tests on 21 metals, its reflectance near 633 nm missed the measured one by 4 percentage points in the median, but by 19 to 28 in copper, TiN and AuAl₂, and in an earlier test by 38 in VN."}, "notes": ["The spectrum is that of independent particles, without local fields or spin–orbit coupling. The free electrons' damping isn't calculated, but taken as 0.1 eV. The transitions between bands are smeared by 0.1 eV, and their lifetimes, which would smooth peaks and dips, are left out.", "A reflectance is a flat surface's at normal incidence, and the colour is that of its mirror reflection in daylight. They and ε are means over polarisations. The film is free-standing and has that mean ε, and the sunlight is AM1.5G. The sphere is far smaller than the wavelength, and a value for a range is a mean over photon energy.", "These are the figures of the magnetic order that is given, and can change much with that order. The plasma energy and colour can be far off if the moments are false."], "caution": "The crystal's structure or ground state is in some doubt; see the notes after the results.", "values": {"unscreened_plasma_energy_of_free_electrons_eV": null, "polarisation_of_plasmon_and_onset": "none, as they are those of the mean ε", "lowest_plasmon_eV": null, "interband_onset_eV": null, "reflectance_percent": {"450 nm": 46, "550 nm": 49, "633 nm": 47, "650 nm": 47}, "permittivity_at_633_nm": {"ε1": 20, "ε2": 17}, "interband_ε2": {"0.5 eV": 13, "0.75 eV": 18, "1 eV": 17, "1.25 eV": 11, "1.5 eV": 15, "2 eV": 18, "3 eV": 15, "5 eV": 19}, "colour_CIELAB": {"L*": 75, "a*": -2, "b*": 2, "C*": 3}, "sunlight_absorbed_by_an_opaque_piece_percent": 52, "daylight_through_a_10_nm_film_percent": 18, "width_of_hyperbolic_range_eV": 0.0, "absorption_of_a_small_sphere_in_water_um2_per_um3": {"400 to 700 nm": 7.5, "700 to 1350 nm": 2.9}, "mean_interband_ε2_from_800_to_2500_nm": 15}, "structure": {"cell": {"a": 4.028, "b": 2.861, "c": 5.205, "beta": 100.77}, "sites": [["Mn", "2e", 0.1711, 0.25, 0.1847], ["Si", "2e", 0.7382, 0.25, 0.4508], ["B", "2e", 0.6345, 0.25, 0.0437]], "relaxed_in": "r²SCAN", "starting_structure": "a calculated one from the Alexandria database"}, "ground_state": {"method": "r²SCAN", "program": "dft", "energy_above_hull_meV_per_atom": 93, "magnetic_order": "antiferromagnetic", "kind_of_order_is_decided_in_this_method": false}, "notes_on_the_results": {"notes": ["In this method it is a semimetal, whose few free carriers depend on how the Fermi level is smeared. Their plasma energy comes out about 1.2 eV (1.6 along b, 1.2 perpendicular to the bc plane and 0.8 along c), which is too rough to count as a value, and the plasmon gets none either.", "Up to 8 eV, the mean ε₂ of the transitions between bands has local peaks of 19 at 0.8 eV, 24 at 2.3 eV, 20 at 3.8 eV and 19 at 5.0 eV. It is already over 1 at 0.3 eV, the lowest energy that is looked at, so no onset is given.", "At 633 nm, by axis, ε is 12 + 11i along b, 14 + 17i at 28° from c and 32 + 24i at 18° from a. Depending on the polarisation, the reflectance runs from 40 to 55%, a contrast of 15 points.", "The absorption of a small sphere of it in water has no strong, clear peak between 0.5 and 5 eV, but rises to 26 μm² per μm³ by 5 eV. The sphere's plasmon needs ε₁ near −3.5 and a small ε₂.", "From 4.89 eV to 6.31 eV, ε₁ is negative for one polarisation and positive for another, and that is the widest of several such stretches. But to count as hyperbolic it has to be larger in size than ε₂ in both, and no such range is 0.05 eV wide. Within that stretch it comes nearest at 5.40 eV, where ε is −3.9 + 18i at 6° from a and 2.6 + 17i along b.", "The remaining notes are on the crystal's structure and ground state.", "The magnetic order is undecided, since the lowest states are too close to rank with confidence. DFT often gives a metal weak moments that the real one lacks, so this one's may not be real."]}, "run_times": {"this_property": ["r²SCAN single point with independent-particle optics (6 atoms, 1,440 k-points, 31 empty bands, spin-polarised): 4.8 min on 16 vCPUs (AMD EPYC)."]}}